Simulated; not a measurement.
{"formula": "BaZnSi", "space_group": "P6_3/mmc", "property": "surface energy and work function", "of": {"face": "(1 0 -1 1)", "terminations": ["Ba, with Zn at 0.29 Å beneath it as cut", "Zn, with Si at 1.17 Å beneath it as cut"]}, "method": {"name": "r²SCAN on a slab", "program": "dft", "known_error": "In our r²SCAN tests, work functions were 0.2 eV too low on average and up to 0.7 (37 faces of 16 crystals), and five elements' mean surface energies within 21% of measurement; compounds' are untested."}, "notes": ["The surface stress is rough: in our test on one face of a metal, it went from 0.8 to 1.9 N/m with the mesh and the thickness.", "The cut breaks 15.3 Ba–Zn (3.52 Å), 10.9 Ba–Si (3.52 Å) and 4.4 Zn–Si (2.51 Å) bonds per nm², for the two new faces together.", "The slab's two sides differ, so its energy and stress are their means, and any pair of numbers is in the order of the terminations.", "The slab is bare and stoichiometric. A learned potential (PET-OMat) chose its cut and starting positions, from which r²SCAN relaxed it, with its middle held. A reconstruction may have been missed, and no other thickness was tried."], "caution": "Some of these results are doubtful; see the notes after them.", "structure": {"cell": {"a": 4.351, "c": 9.844}, "sites": [["Ba", "2a", 0, 0, 0], ["Zn", "2c", "1/3", "2/3", 0.25], ["Si", "2d", "1/3", "2/3", 0.75]], "relaxed_in": "r²SCAN", "starting_structure": "a measured one from the Crystallography Open Database", "slab": {"atoms": 24, "thickness_A": 14.1, "surface_cell": {"a": 4.35, "b": 10.76, "gamma": 78.3}}}, "values": {"mean_surface_energy_J_per_m2": 0.82, "work_function_eV": [2.03, 3.41], "mean_tensile_surface_stress_averaged_over_directions_N_per_m": 0.3, "outer_atoms_move_out_from_slab_middle_A": [{"Ba": -0.15}, {"Zn": -0.38}]}, "ground_state": {"method": "r²SCAN", "program": "dft", "energy_above_hull_meV_per_atom": 0, "magnetic_order": "none"}, "notes_on_the_results": {"notes": ["Those differ slightly, which adds to the error of any difference between the runs, and can by itself fail a check.", "Another cut of this face gives 0.76 J/m²."]}, "run_times": {"this_property": ["The learned potential PET-OMat, first guess at the structure, which DFT may not use (6 atoms): 10 s on 4 vCPUs (AMD EPYC).", "The learned potential PET-OMat, screening and relaxations of candidate slabs, 3 runs (at most 112 atoms): from 24 s (1 face) to 3.0 min (13 faces) on 16 vCPUs, summing to 4.1 min.", "r²SCAN relaxation in a fixed cell, 4 runs (cell with vacuum, 5 steps): from 21 s (24 atoms, 45 k-points) to 1.9 min (24 atoms, 36 k-points) on 16 vCPUs, summing to 3.8 min.", "r²SCAN single point, 5 runs: from 14 s (12 atoms, 728 k-points) to 1.9 min (48 atoms, 42 k-points, cell with vacuum) on 16 vCPUs, summing to 3.9 min.", "r²SCAN single point, 2 runs (6 atoms): 2.3 min (1,430 k-points) and 2.3 min (1,482 k-points) on 4 vCPUs (Intel Xeon).", "r²SCAN single point (24 atoms, 104 k-points, cell with vacuum): 1.7 min on 16 vCPUs (Intel Xeon).", "Together these used 3.9 vCPU-hours.", "These runs were for 4 cuts of its faces together."]}}